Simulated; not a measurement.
{"formula": "TaVO4", "space_group": "I4_1md", "property": "effective masses", "method": {"name": "r²SCAN+U without spin–orbit coupling or phonons, as the bare bands' conductivity masses, averaged over each edge's carriers at 300 K", "program": "The DFT code and BoltzTraP2 26.3.1"}, "notes": ["A carrier's mass is the harmonic mean over directions.", "The distance to the next band is the least at one k-point, among the states within 0.1 eV of the edge.", "A density-of-states mass is that of one band with both spins which would hold as many carriers.", "The moments are held in their order, which a real crystal may have lost at 300 K. Another order, even of nearly the same energy, can halve or double a heavy mass.", "These masses can depend strongly on the U, and with the same U two codes differed by a quarter in one of our tests. Real carriers in such a crystal may hop as small polarons, which are left out.", "Coordinates of k are in the reciprocal axes of the conventional cell.", "The remaining notes are on the crystal's structure and ground state.", "In our tests on oxides, the gap in r²SCAN with a U missed measured ones by 0.5 eV on average, and was about as often too wide as too narrow.", "r²SCAN+U can choose the wrong magnetic order, or give one to a crystal that really has none."], "caution": "Some of these results are doubtful; see the notes after them.", "values": {"electron_mass_mₑ": 4.0, "electron_masses_by_direction_mₑ": {"in the ab plane": 3.0, "along c": 10}, "electron_density_of_states_mass_mₑ": 3.9, "effective_density_of_conduction_states_at_300_K_per_cm3": 1.9e+20, "conduction_bottom_at": "near k = (0, 0, 0.26)", "distance_to_the_next_conduction_band_of_its_spin_eV": 0.11, "distance_to_the_conduction_bottom_of_the_other_spin_eV": 0.73, "hole_mass_mₑ": 5.1, "hole_masses_by_direction_mₑ": {"in the ab plane": 4.0, "along c": 12}, "hole_density_of_states_mass_mₑ": 8.4, "effective_density_of_valence_states_at_300_K_per_cm3": 6.1e+20, "valence_top_at": "near k = (0.58, 0, 0)", "distance_to_the_next_valence_band_of_its_spin_eV": 0.0, "distance_to_the_valence_top_of_the_other_spin_eV": 1.53}, "structure": {"cell": {"a": 6.614, "c": 6.09}, "sites": [["Ta", "4a", 0, 0, 0], ["V", "4a", 0, 0, 0.4882], ["O", "8b", 0, 0.2991, 0.4809], ["O", "8b", 0, 0.3022, 0.9948]], "relaxed_in": "r²SCAN+U (U = 1 eV on V)", "starting_structure": "a calculated one from the Materials Project"}, "ground_state": {"method": "r²SCAN+U", "program": "dft", "energy_above_hull_meV_per_atom": 0, "magnetic_order": "ferromagnetic"}, "notes_on_the_results": {"notes": ["HSE06 puts the conduction bottom near k = (0.45, 0, 0.23), so the electrons' masses may differ from these.", "The gap of these bands, 1.26 eV, is well under HSE06's, 2.81, but HSE06 can overstate the gaps of such compounds, so either may be the nearer."], "on_the_method": {"known_error": "We have no test on magnets or on bands as narrow as its electrons' and holes', whose masses depend strongly on the functional and the U, and whose real carriers often hop as small polarons."}}, "run_times": {"this_property": ["r²SCAN+U single point with band energies, 5 runs (12 atoms, 360 k-points, spin-polarised): from 26 s (bands at 320 k-points) to 58 s (bands at 280 k-points) on 16 vCPUs, summing to 3.4 min.", "r²SCAN+U single point with band energies, 2 runs (12 atoms, 360 k-points, spin-polarised): 23 s (bands at 2 k-points) and 26 s (bands at 17 k-points) on 4 vCPUs (AMD EPYC).", "BoltzTraP2, band interpolation and Boltzmann transport (12 atoms, 6 bands, 447 irreducible k-points): 32 s on 4 vCPUs (AMD EPYC).", "Together these used 60 vCPU-minutes."]}}